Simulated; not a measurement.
{"formula": "MgAu2Al", "space_group": "Fm-3m", "property": "optical response and colour of a metal", "method": {"name": "r²SCAN", "program": "dft", "known_error": "In our tests on 21 metals, its reflectance near 633 nm missed the measured one by 4 percentage points in the median, but by 19 to 28 in copper, TiN and AuAl₂, and in an earlier test by 38 in VN."}, "notes": ["The spectrum is that of independent particles, without local fields or spin–orbit coupling. The free electrons' damping isn't calculated, but taken as 0.1 eV. The transitions between bands are smeared by 0.1 eV, and their lifetimes, which would smooth peaks and dips, are left out.", "A reflectance is a flat surface's at normal incidence, and the colour is that of its mirror reflection in daylight. They and ε are means over polarisations. The film is free-standing and has that mean ε, and the sunlight is AM1.5G. The sphere is far smaller than the wavelength, and a value for a range is a mean over photon energy.", "r²SCAN puts the filled d bands of Au too high, so any transitions from them begin too low, in a true metal by some tenths of an eV.", "The lowest plasmon is taken as the first energy at which ε₁ rises through zero with an ε₂ under 2, or under 5 if that zero is sharp. The strongest peak of energy loss can lie far higher. Over 8 eV ε₁ often grazes zero, so the plasmon can be many eV wide, and another zero could have counted. Its energy hasn't been tested against measurement."], "caution": "The crystal's structure or ground state is in some doubt; see the notes after the results.", "values": {"unscreened_plasma_energy_of_free_electrons_eV": 8.62, "lowest_plasmon_eV": 15.44, "interband_onset_eV": null, "reflectance_percent": {"450 nm": 84, "550 nm": 83, "633 nm": 77, "650 nm": 76}, "permittivity_at_633_nm": {"ε1": -25, "ε2": 31}, "interband_ε2": {"0.5 eV": 49, "0.75 eV": 22, "1 eV": 18, "1.25 eV": 15, "1.5 eV": 30, "2 eV": 29, "3 eV": 4.5, "5 eV": 2.6}, "plasmonic_quality_−ε1/ε2_at_633_nm": 0.82, "colour_CIELAB": {"L*": 93, "a*": -3, "b*": -1, "C*": 3}, "sunlight_absorbed_by_an_opaque_piece_percent": 19, "daylight_through_a_10_nm_film_percent": 15, "absorption_of_a_small_sphere_in_water_um2_per_um3": {"400 to 700 nm": 7.9, "700 to 1350 nm": 3.1}, "mean_interband_ε2_from_800_to_2500_nm": 24}, "structure": {"cell": {"a": 6.435}, "sites": [["Mg", "4a", 0, 0, 0], ["Au", "8c", 0.25, 0.25, 0.25], ["Al", "4b", 0.5, 0.5, 0.5]], "relaxed_in": "r²SCAN", "starting_structure": "a calculated one from the Materials Project"}, "ground_state": {"method": "r²SCAN", "program": "dft", "energy_above_hull_meV_per_atom": 47, "magnetic_order": "none"}, "notes_on_the_results": {"notes": ["The mean ε₁ first rises through zero at 7.66 eV, but with an ε₂ of 2.7 that is too damped to count as a plasmon. With such a loss a zero counts only if its width is under a fifth of its energy, and this one's width is 2.53 eV. The lowest zero that is sharp, or has little loss, is the plasmon at 15.44 eV.", "Up to 8 eV, the mean ε₂ of the transitions between bands has local peaks of 49 at 0.5 eV, 36 at 1.7 eV and 4.1 at 5.4 eV. It is already over 1 at 0.3 eV, the lowest energy that is looked at, so no onset is given. A clear window, in which it stays under 1 just above the plasmon, is looked for only where the plasmon lies under 5 eV.", "Between 0.5 and 5 eV, a small sphere of it in water absorbs with its most prominent peak at 4.30 eV, where its cross-section for each volume is 187 μm² per μm³ and ε is −3.4 + 2.5i. The sphere's plasmon needs ε₁ near −3.5 and a small ε₂.", "The remaining notes are on the crystal's structure and ground state.", "The crystal lies 47 meV per atom above another structure of this formula, one built by analogy with a form of MgAu₂Ga, in space group P6_3/mmc."]}, "run_times": {"this_property": ["r²SCAN single point with independent-particle optics (4 atoms, 1,024 k-points, 48 bands, k·p interpolation between the k-points): 13 s on 4 vCPUs (Intel Xeon)."]}}